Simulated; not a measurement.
{"formula": "Mn3N2", "space_group": "I4/mmm", "property": "plasma frequency and Fermi velocity", "method": {"name": "r²SCAN", "program": "The DFT code and BoltzTraP2 26.3.1", "known_error": "In our tests on 28 metals, its plasma frequencies missed the measured ones by 13% in the median and were mostly too high, most of all in the magnets Fe and FeSn, at 1.7 and 2.6 times the measured."}, "notes": ["BoltzTraP2 interpolated the bands from 459 irreducible k-points. The sums over the Fermi surface are at 300 K, without spin–orbit coupling. The plasma frequency is Drude's, unscreened. All electrons are taken to have one mean free path λ, which isn't calculated. Correlations that make electrons heavier are left out.", "These are the figures of the magnetic order that is given, and can change much with that order.", "The remaining notes are on the crystal's structure and ground state.", "r²SCAN can give a metal moments that are too large, or that the real one lacks, and can choose the wrong order.", "r²SCAN's large moments on Mn made several metals' volumes over 5% too large in our tests."], "structure": {"cell": {"a": 2.961, "c": 12.063}, "sites": [["Mn", "2a", 0, 0, 0], ["Mn", "4e", 0, 0, 0.3336], ["N", "4e", 0, 0, 0.1603]], "relaxed_in": "r²SCAN", "starting_structure": "a calculated one from the Materials Project"}, "values": {"plasma_frequency_eV": 3.91, "rms_fermi_velocity_1e5_m_per_s": 4.75, "resistivity_times_mean_free_path_1e-16_ohm_m2": 16.5, "lowest_plasma_frequency_eV": 1.83, "highest_plasma_frequency_eV": 4.61, "resistivity_times_mean_free_path_along_best_axis_1e-16_ohm_m2": 12.3, "resistivity_times_mean_free_path_along_worst_axis_1e-16_ohm_m2": 52.6}, "ground_state": {"method": "r²SCAN", "program": "dft", "energy_above_hull_meV_per_atom": 0, "magnetic_order": "antiferromagnetic"}, "notes_on_the_results": {"notes": ["The plasma frequency is 4.61 eV in the ab plane and 1.83 along c, with a root mean square of 3.91.", "The resistivity times λ is 12.3 × 10⁻¹⁶ Ω m² in the ab plane and 52.6 along c, with a harmonic mean of 16.5."]}, "run_times": {"this_property": ["r²SCAN single point with band energies, 5 runs (10 atoms, 864 k-points, spin-polarised): from 9 s (bands at 84 k-points) to 48 s (bands at 320 k-points) on 16 vCPUs, summing to 2.2 min.", "BoltzTraP2, band interpolation and Boltzmann transport, 3 runs (10 atoms, 12 bands): from 6 s (84 irreducible k-points) to 8 s (459 irreducible k-points) on 4 vCPUs, summing to 21 s.", "Together these used 37 vCPU-minutes."]}}